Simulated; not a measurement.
{"formula": "Cs2Th(AsO4)2", "space_group": "I4_1/amd", "property": "effective masses", "method": {"name": "r²SCAN without spin–orbit coupling or phonons, as the bare bands' conductivity masses, averaged over each edge's carriers at 300 K", "program": "The DFT code and BoltzTraP2 26.3.1", "known_error": "We have no test on the bands of thorium, whose masses depend strongly on the functional."}, "notes": ["A carrier's mass is the harmonic mean over directions.", "The distance to the next band is the least at one k-point, among the states within 0.1 eV of the edge.", "In reality an actinide's 5f bands are much changed by spin–orbit coupling and by correlation, which are left out, so the figures for any edge that is made of them are only a rough guide.", "Coordinates of k are in the reciprocal axes of the conventional cell.", "The remaining notes are on the crystal's structure and ground state.", "The gap in r²SCAN is typically 20 to 30% too narrow, by our tests."], "values": {"electron_mass_mₑ": 0.57, "electron_masses_by_direction_mₑ": {"in the ab plane": 0.69, "along c": 0.43}, "electron_density_of_states_mass_mₑ": 0.58, "effective_density_of_conduction_states_at_300_K_per_cm3": 1.1e+19, "conduction_bottom_at": "Γ", "distance_to_the_next_conduction_band_eV": 1.06, "hole_mass_mₑ": 2.9, "hole_masses_by_direction_mₑ": {"in the ab plane": 2.0, "along c": 15}, "hole_density_of_states_mass_mₑ": 7.8, "effective_density_of_valence_states_at_300_K_per_cm3": 5.4e+20, "valence_top_at": "zone-boundary point k = (0.5, 0, 0.5)", "distance_to_the_next_valence_band_eV": 0.0}, "structure": {"origin_choice": 2, "cell": {"a": 7.367, "c": 18.557}, "sites": [["Cs", "8c", 0, 0, 0], ["Th", "4b", 0, 0.25, 0.375], ["As", "8e", 0, 0.25, 0.1995], ["O", "16h", 0, 0.0663, 0.605], ["O", "16h", 0, 0.0729, 0.2573]], "relaxed_in": "r²SCAN", "starting_structure": "a measured one from the Crystallography Open Database"}, "ground_state": {"method": "r²SCAN", "program": "dft", "energy_above_hull_meV_per_atom": 0, "magnetic_order": "none"}, "run_times": {"this_property": ["r²SCAN single point with band energies, 6 runs (26 atoms, 3×3×3 k-mesh): from 9 s (bands at 16 k-points) to 55 s (bands at 320 k-points) on 16 vCPUs (AMD EPYC), summing to 3.1 min.", "r²SCAN single point with band energies (26 atoms, 3×3×3 k-mesh, bands at 1 k-point): 14 s on 4 vCPUs (AMD EPYC).", "BoltzTraP2, band interpolation and Boltzmann transport (26 atoms, 9 bands, 296 irreducible k-points): 8 s on 4 vCPUs (Intel Xeon).", "Together these used 51 vCPU-minutes."]}}